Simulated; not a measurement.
{"formula": "Ir3ZnB2", "space_group": "Pmma", "property": "optical response and colour of a metal", "method": {"name": "r²SCAN", "program": "dft", "known_error": "In our tests on 21 metals, its reflectance near 633 nm missed the measured one by 4 percentage points in the median, but by 19 to 28 in copper, TiN and AuAl₂, and in an earlier test by 38 in VN."}, "notes": ["The spectrum is that of independent particles, without local fields or spin–orbit coupling. The free electrons' damping isn't calculated, but taken as 0.1 eV. The transitions between bands are smeared by 0.1 eV, and their lifetimes, which would smooth peaks and dips, are left out.", "A reflectance is a flat surface's at normal incidence, and the colour is that of its mirror reflection in daylight. They and ε are means over polarisations. The film is free-standing and has that mean ε, and the sunlight is AM1.5G. The sphere is far smaller than the wavelength, and a value for a range is a mean over photon energy.", "The lowest plasmon is taken as the first energy at which ε₁ rises through zero with an ε₂ under 2, or under 5 if that zero is sharp."], "values": {"unscreened_plasma_energy_of_free_electrons_eV": 4.86, "least_unscreened_plasma_energy_over_polarisations_eV": 3.62, "polarisation_of_plasmon_and_onset": "along b", "lowest_plasmon_eV": null, "interband_onset_eV": null, "reflectance_percent": {"450 nm": 44, "550 nm": 45, "633 nm": 45, "650 nm": 45}, "permittivity_at_633_nm": {"ε1": 5.1, "ε2": 13}, "interband_ε2": {"0.5 eV": 53, "0.75 eV": 30, "1 eV": 21, "1.25 eV": 15, "1.5 eV": 13, "2 eV": 12, "3 eV": 14, "5 eV": 9.4}, "colour_CIELAB": {"L*": 73, "a*": -1, "b*": 1, "C*": 1}, "sunlight_absorbed_by_an_opaque_piece_percent": 47, "daylight_through_a_10_nm_film_percent": 33, "width_of_hyperbolic_range_eV": 0.0, "absorption_of_a_small_sphere_in_water_um2_per_um3": {"400 to 700 nm": 13, "700 to 1350 nm": 6.9}, "mean_interband_ε2_from_800_to_2500_nm": 24}, "structure": {"cell": {"a": 5.633, "b": 2.882, "c": 8.729}, "sites": [["Ir", "2a", 0, 0, 0], ["Ir", "4j", 0.0014, 0.5, 0.2874], ["Zn", "2e", 0.25, 0, 0.4937], ["B", "2e", 0.25, 0, 0.7893], ["B", "2f", 0.25, 0.5, 0.1095]], "relaxed_in": "r²SCAN", "starting_structure": "a calculated one from the Alexandria database"}, "ground_state": {"method": "r²SCAN", "program": "dft", "energy_above_hull_meV_per_atom": 17, "magnetic_order": "none"}, "notes_on_the_results": {"notes": ["The free electrons' plasma energy is 4.86 eV (3.6 along a, 5.7 along b and 5.1 along c). The plasmon is given for light polarised along b, where the crystal conducts best. That polarisation's ε₁ first rises through zero at 2.10 eV, but with an ε₂ of 13 that is too damped to count as a plasmon. That polarisation has no plasmon up to 24 eV.", "For light polarised along b, the ε₂ of the transitions between bands is already over 1 at 0.3 eV, the lowest energy that is looked at, so no onset is given.", "At 633 nm, by axis, ε is 14 + 8.5i along a, −1.3 + 14i along b and 2.6 + 16i along c. Depending on the polarisation, it reflects 38% along a, 49% along b and 47% along c, a contrast of 11 points.", "The absorption of a small sphere of it in water has no strong, clear peak between 0.5 and 5 eV, but rises to 47 μm² per μm³ by 5 eV. The sphere's plasmon needs ε₁ near −3.5 and a small ε₂.", "From 4.53 eV to 5.82 eV, ε₁ is negative for one polarisation and positive for another, and that is the widest of several such stretches. But to count as hyperbolic it has to be larger in size than ε₂ in both, and no such range is 0.05 eV wide. Within that stretch it comes nearest at 5.00 eV, where ε is −2.1 + 13i along a, 1.9 + 8.9i along b and 1.1 + 6.2i along c."]}, "run_times": {"this_property": ["r²SCAN single point with independent-particle optics (12 atoms, 432 k-points, 216-point k-mesh for the optics, 149 bands, k·p interpolation between the k-points): 93 s on 4 vCPUs (AMD EPYC)."]}}